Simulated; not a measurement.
{"fragment": "SiN(CH3)2", "formula": "SiC2H6N", "face": "HfSi(210)", "about": "Part of a network of reactions for the thermal atomic layer deposition of HfSi on itself. The slab was cut from the crystal at rev-vdW-DF2's lattice (a = 6.878, b = 3.778, c = 5.234 Å), and is 6.0 Å thick, with its lowest 42% of atoms held and Si outermost. In rev-vdW-DF2 it had the lowest surface energy of 39 endings of 9 low-index faces that aren't polar, each in its smallest cell, at chemical potentials midway between those of the film's equilibria with its two neighbouring solids. In rev-vdW-DF2's tests of this slab with Cl, CO and an adatom, a finer k-mesh than the energies' moved an energy of adsorption by up to 0.004 eV (0.2%), a wider cell (where the site was the same) by 0.009 eV (0.5%), and more held layers by 0.07 eV (4.1%), where the percentages are of those energies' mean size.", "method": "Plane-wave PAW DFT. rev-vdW-DF2 made the structures and vibrations, from starts that learned potentials proposed, and r²SCAN+rVV10, optB88-vdW and RPBE are single points on those structures. optB88-vdW is close kin to rev-vdW-DF2, so their agreement shows little, and RPBE has no dispersion, so it binds large fragments too weakly. A star marks what is adsorbed. Each fragment is alone in its cell on a clean face, where a film that grows is crowded and rough. Energies are electronic, with no zero-point energy unless they say so. The slab is Hf24Si24, with its lowest 20 atoms held, in a cell of 1.07 nm² by 22.5 Å, with a dipole correction. Its k-mesh is 2×2 shifted for structures and 3×3 for energies, which are extrapolated from a Gaussian smearing of 0.2 eV. Each energy had a search for lower electronic states. rev-vdW-DF2's also tested for a magnet, and the other methods have spin only where it found one. Free molecules and solids were relaxed in rev-vdW-DF2 too, in cells and meshes of their own, and each method has one cutoff for them and the slab. Atoms count as bonded within 1.22 times the sum of their covalent radii plus 0.1 Å, and hollows of different stacking aren't told apart. Wavenumbers are with the slab held still, so by the reduced mass the stretch of a bond to one of its atoms is too low, by up to about half where that atom is much the lighter.", "search": "The learned potential PET-MAD relaxed 112 starts, which were made by docking it at random sites. It then tried 64 changes to the lowest. Another learned potential relaxed 144 more starts. DFT relaxed 5 of the proposed structures.", "known_errors": ["Against 9 binding energies of H, O and small molecules on Ru, Rh and Ir, derived from measurements, the mean absolute error was 0.33 eV (29% of the mean size) in rev-vdW-DF2, 0.49 (43%) in r²SCAN+rVV10, 0.33 (29%) in optB88-vdW and 0.29 (25%) in RPBE. In rev-vdW-DF2, all of them were too strong. RPBE's error is mostly that of NH₃ and two alkanes, which it binds too weakly or not at all. In rev-vdW-DF2, 7 differences between them of over 0.2 eV (0.61 on average) were 25% off, and 100% had the right sign. So rev-vdW-DF2 missed our pass mark (0.2 eV and 25%, with differences under 50% off and 85% right in sign). Trends between faces are barely tested. No measured case had a halogen, a precursor or a large ligand, or was on Mo or a compound.", "A random 75 early fragments were searched again, about three times as hard and from another seed. In rev-vdW-DF2 that found a state over 0.1 eV lower (3% of a mean formation energy) in 6 of them, by at most 0.8 eV. The larger ones among them had had about 50 to 65 starts on PET-MAD, where later ones have 112."], "formation_energy_eV": {"reaction": "2 CH4(g) + NH3(g) + SiH4(g) → SiN(CH3)2* + 4.5 H2(g)", "rev-vdW-DF2": 0.58, "r²SCAN+rVV10": 0.92, "optB88-vdW": 0.58, "RPBE": 2.01, "range": "1.43 eV, 140% of their mean size (0.34 eV without RPBE)", "signs": "agree"}, "in_rev-vdW-DF2": {"bonded": "N to 1 Hf; Si to 2 Hf and 1 Si", "bonds_to_the_slab_Å": {"N5–Hf(s)": [2.28], "Si10–Si(s)": [2.4], "Si10–Hf(s)": [2.72, 2.88]}, "own_bonds_Å": {"C1–N5": 1.48, "N5–C6": 1.48, "N5–Si10": 1.89}, "bader_charge_e": -0.41, "bader_charges_e": {"C1": 0.28, "N5": -1.38, "C6": 0.29, "Si10": 0.33}, "work_function_eV": {"clean": 4.4, "with_it": 4.01}, "d_band_centre_of_the_bonded_atoms_when_clean_eV": 1.42, "largest_move_of_a_slab_atom_Å": 0.18, "wavenumbers_cm-1": "74 114 136 180 201 227 250 251 317 343 430 522 895 1007 1072 1094 1128 1202 1379 1405 1422 1427 1439 1443 2898 2902 2966 2971 3018 3020", "poses_and_their_eV_above_it_on_the_structures_mesh": [["N to 1 Hf; Si to 2 Hf and 1 Si", 0.0], ["N to 1 Hf; Si to 2 Hf and 1 Si", 0.08], ["N to 1 Hf; Si to 2 Hf and 1 Si", 0.28], ["N to 1 Hf; Si to 3 Hf and 1 Si", 0.28], ["N to 1 Hf; Si to 3 Hf and 2 Si", 0.57]], "structure_Å": "C1 0.00 0.00 2.66; H2 -0.63 -0.90 2.69; H3 -0.55 0.79 2.13; H4 0.21 0.33 3.69; N5 1.27 -0.30 1.96; C6 2.02 -1.31 2.75; H7 2.97 -1.56 2.27; H8 2.22 -0.93 3.77; H9 1.41 -2.23 2.83; Si10 2.21 1.29 1.55; Hf(s) 1.23 -0.70 -0.29; Hf(s) 1.86 2.53 -0.84; Si(s) 3.79 0.31 0.03"}, "run_times": ["a search for a fragment's poses with the learned potential PET-MAD (58 atoms): 384 s on 16 vCPUs (Intel Xeon).", "relaxations with a learned potential, and not DFT (58 atoms): 19 s on one shared H100.", "rev-vdW-DF2 relaxation of a slab, 6 runs (48 to 58 atoms): 65 to 188 s each on 16 vCPUs (AMD EPYC, Intel Xeon).", "rev-vdW-DF2 single point on a slab, with a search for lower electronic states, 3 runs (48 to 58 atoms): 25 to 248 s each on 16 vCPUs (AMD EPYC, Intel Xeon).", "r²SCAN+rVV10 single point on a slab, with a search for lower electronic states, 2 runs (48 to 58 atoms): 90 to 418 s each on 16 vCPUs (AMD EPYC, Intel Xeon).", "optB88-vdW single point on a slab, with a search for lower electronic states, 2 runs (48 to 58 atoms): 50 to 204 s each on 16 vCPUs (AMD EPYC, Intel Xeon).", "RPBE single point on a slab, with a search for lower electronic states, 2 runs (48 to 58 atoms): 24 to 35 s each on 16 vCPUs (AMD EPYC).", "rev-vdW-DF2 force constants of an adsorbate by finite differences in the DFT code, 2 runs (58 atoms): 483 to 491 s each on 16 vCPUs (AMD EPYC)."]}